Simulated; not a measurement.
{"formula": "CdZnSn2As4", "space_group": "I-4", "property": "refractive index and optical absorption", "method": {"name": "r²SCAN+rVV10 by independent particles, moved to HSE06's gap, without excitons, local fields, phonons or spin–orbit coupling", "program": "dft", "known_error": "In our tests on 54 crystals with direct gaps over 1.2 eV, it missed the refractive index measured below the gap by 3% on average, while Abbe numbers were about a quarter too high, and absorption near the edge was often only half the measured."}, "notes": ["The remaining notes are on the crystal's structure and ground state.", "The ground state's two gaps alone don't show whether spin–orbit coupling has inverted the bands."], "caution": "Some of these results are doubtful; see the notes after them.", "values": {"refractive_index_at_long_wavelengths": 3.63, "electronic_permittivity": 13.2, "refractive_index_at_589_nm": 4.39, "refractive_index_at_589_nm_by_polarisation": {"across c": 4.41, "along c": 4.37}, "birefringence_at_long_wavelengths": 0.008, "birefringence_at_589_nm": 0.038, "abbe_number": null, "onset_of_direct_absorption_at_1_per_μm_eV": 0.56, "onset_above_band_gap_eV": 0.06, "onset_of_direct_absorption_at_10_per_μm_eV": 1.8, "direct_absorption_at_589_nm_per_μm": 23, "efficiency_of_an_ideal_solar_cell_0.5_μm_thick_by_direct_absorption_percent": 14.3}, "structure": {"cell": {"a": 5.968, "c": 11.878}, "sites": [["Cd", "2a", 0, 0, 0], ["Zn", "2c", 0, 0.5, 0.25], ["Sn", "2b", 0, 0, 0.5], ["Sn", "2d", 0, 0.5, 0.75], ["As", "8g", 0.2377, 0.2601, 0.3698]], "relaxed_in": "r²SCAN+rVV10", "starting_structure": "a calculated one from the Open Quantum Materials Database"}, "ground_state": {"method": "r²SCAN+rVV10", "program": "dft", "energy_above_hull_meV_per_atom": 6, "magnetic_order": "none"}, "notes_on_the_results": {"notes": ["Every transition is moved up by 0.35 eV, which makes the least direct gap 0.51 eV, as in HSE06. That is also its band gap.", "The transition across r²SCAN+rVV10's least direct gap, at Γ, is allowed: its Kane energy 2|p|²/m is 13 eV, as a mean over polarisations. That is summed over the 3 transitions within about 0.03 eV of the lowest.", "Up to 8 eV, the mean ε₂, smoothed, has peaks of 12 at 2.3 eV and 17 at 4.7 eV.", "Light of 589 nm lies above the direct gap, so the index there is the real part of a complex one, which we haven't tested and which can change fast with the wavelength. The mean index doesn't rise from 656 nm to 486, where it is 4.19 and 3.53, so it has no Abbe number.", "Sunlight (AM1.5G) offers 66.5 mA/cm² above the band gap of 0.51 eV, of which a film 500 nm thick on a mirror, with no reflection at its front, absorbs 62.7. With only the radiative loss of a perfect absorber with that gap, a film's efficiency would be 14.3%. That is as uncertain as the absorption near the edge.", "The shift exceeds the gap that it corrects, so the strength of the absorption near the edge is uncertain.", "Spin–orbit coupling, which is left out, narrows the least direct gap by 0.12 eV, and may move the onsets by as much.", "The onsets share the error of HSE06's gap. In our tests on 27 semiconductors to which it gave under 1 eV, HSE06 missed the measured gap by 0.2 eV on average.", "The remaining notes are on the crystal's structure and ground state.", "In r²SCAN+rVV10, a gap as narrow as this crystal's is often half the real one, or less."]}, "run_times": {"this_property": ["HSE06 single point (8 atoms, 75 k-points): 41 s on 16 vCPUs (Intel Xeon).", "HSE06 single point with band energies (8 atoms, 75 k-points, bands at 3 k-points): 1.8 min on 16 vCPUs (AMD EPYC).", "r²SCAN+rVV10 single point with independent-particle optics, 2 runs (8 atoms, 144 k-points): 44 s (1 k-point for the optics, 11 empty bands) and 17 min (39 empty bands) on 4 vCPUs (Intel Xeon).", "Together these used 1.9 vCPU-hours."]}}